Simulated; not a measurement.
{"formula": "BaNb10SiO19", "space_group": "P6_3", "property": "electric field gradients and quadrupole couplings", "method": {"name": "r²SCAN", "program": "dft", "known_error": "In our tests on 74 crystals, none a known magnet or with a U, 83 quadrupole couplings lay typically 10% from the measured ones, but small ones can be far off, and in four salts with nearly degenerate d orbitals Fe's Mössbauer splittings were mostly 1.6 to 3 times too large."}, "notes": ["The gradients are for atoms at rest. Vzz is the tensor's principal value of largest size. A coupling is the size of eQVzz/h, for the isotope's tabulated quadrupole moment Q (Stone, IAEA, INDC(NDS)-0833, 2021). A site's number counts its element's sites in the structure's order.", "The gradients are those of the magnetic state, whose order, uneven filling of the orbitals or slight distortion can give a site a gradient or an asymmetry that the structure's symmetry forbids. Where it makes a site's atoms differ, the largest is given. An NQR line leaves out the hyperfine field of that order, which would split it.", "The remaining notes are on the crystal's structure and ground state.", "r²SCAN can choose the wrong magnetic order, or give one to a crystal that really has none."], "caution": "Some of these results are doubtful; see the notes after them.", "values": {"sites": {"Ba": {"Vzz_1e21_V_per_m2": 0.87, "asymmetry": 0.02, "isotope": "137Ba", "quadrupole_coupling_size_MHz": 4.99, "highest_NQR_line_MHz": 2.49}, "Nb1": {"Vzz_1e21_V_per_m2": -0.34, "asymmetry": 0.06, "Vzz_axis": "along c", "isotope": "93Nb", "quadrupole_coupling_size_MHz": 2.66, "highest_NQR_line_MHz": 0.444}, "Nb2": {"Vzz_1e21_V_per_m2": 3.91, "asymmetry": 0.65, "Vzz_axis": "at 60° to its shortest bond (to O)", "isotope": "93Nb", "quadrupole_coupling_size_MHz": 30.3, "highest_NQR_line_MHz": 4.87}, "Nb3": {"Vzz_1e21_V_per_m2": -7.95, "asymmetry": 0.92, "Vzz_axis": "towards a neighbouring O", "isotope": "93Nb", "quadrupole_coupling_size_MHz": 61.5, "highest_NQR_line_MHz": 9.52}, "Nb4": {"Vzz_1e21_V_per_m2": -5.16, "asymmetry": 0.98, "isotope": "93Nb", "quadrupole_coupling_size_MHz": 40.0, "highest_NQR_line_MHz": 6.11}, "Si": {"Vzz_1e21_V_per_m2": 2.27, "asymmetry": 0.0}, "O1": {"Vzz_1e21_V_per_m2": 4.66, "asymmetry": 0.0, "isotope": "17O", "quadrupole_coupling_size_MHz": 2.89, "highest_NQR_line_MHz": 0.866}, "O2": {"Vzz_1e21_V_per_m2": 2.61, "asymmetry": 0.49, "isotope": "17O", "quadrupole_coupling_size_MHz": 1.62, "highest_NQR_line_MHz": 0.465}, "O3": {"Vzz_1e21_V_per_m2": 5.65, "asymmetry": 0.59, "isotope": "17O", "quadrupole_coupling_size_MHz": 3.5, "highest_NQR_line_MHz": 0.992}, "O4": {"Vzz_1e21_V_per_m2": 2.61, "asymmetry": 0.82, "isotope": "17O", "quadrupole_coupling_size_MHz": 1.62, "highest_NQR_line_MHz": 0.44}, "O5": {"Vzz_1e21_V_per_m2": -2.01, "asymmetry": 0.48, "isotope": "17O", "quadrupole_coupling_size_MHz": 1.24, "highest_NQR_line_MHz": 0.358}, "O6": {"Vzz_1e21_V_per_m2": 1.74, "asymmetry": 0.34, "isotope": "17O", "quadrupole_coupling_size_MHz": 1.07, "highest_NQR_line_MHz": 0.315}, "O7": {"Vzz_1e21_V_per_m2": 2.69, "asymmetry": 0.76, "isotope": "17O", "quadrupole_coupling_size_MHz": 1.66, "highest_NQR_line_MHz": 0.458}}}, "structure": {"cell": {"a": 7.772, "c": 14.521}, "sites": [["Ba", "2b", "1/3", "2/3", -0.0004], ["Nb", "2b", "1/3", "2/3", 0.2595], ["Nb", "6c", 0.0464, 0.8195, 0.4182], ["Nb", "6c", 0.1145, 0.639, 0.7528], ["Nb", "6c", 0.1368, 0.4503, 0.5917], ["Si", "2a", 0, 0, 0.2012], ["O", "2a", 0, 0, 0.3148], ["O", "6c", 0.0503, 0.7923, 0.9927], ["O", "6c", 0.079, 0.8508, 0.6716], ["O", "6c", 0.0953, 0.6427, 0.5101], ["O", "6c", 0.1001, 0.592, 0.1721], ["O", "6c", 0.1338, 0.4355, 0.839], ["O", "6c", 0.1587, 0.4245, 0.3292]], "relaxed_in": "r²SCAN", "starting_structure": "a calculated one from the Materials Project"}, "ground_state": {"method": "r²SCAN", "program": "dft", "energy_above_hull_meV_per_atom": 0, "magnetic_order": "antiferromagnetic"}, "notes_on_the_results": {"notes": ["By Löwdin's projections, Nb2's d orbitals hold 3.38 electrons, and dxy + dx²−y² − (dxz + dyz)/2 − dz² is +0.09, with z along the axis of Vzz; Nb3's d orbitals hold 3.64 electrons, and dxy + dx²−y² − (dxz + dyz)/2 − dz² is −0.64, with z along the axis of Vzz; Nb4's d orbitals hold 3.62 electrons, and dxy + dx²−y² − (dxz + dyz)/2 − dz² is −0.60, with z along the axis of Vzz. These counts move charge from anions to cations, so they compare only between sites with like neighbours, and to about 0.03 electron. A positive imbalance makes Vzz more positive, but uneven p orbitals, which aren't counted, often outweigh it.", "Where the asymmetry is near 1, Vzz's sign and axis say little.", "The remaining notes are on the crystal's structure and ground state.", "Where a spin is spread over several atoms, as here, the gap in r²SCAN was typically about half of HSE06's in our tests."]}, "run_times": {"this_property": ["r²SCAN single point with electric field gradients (124 atoms, 54 k-points, spin-polarised): 8.9 min on 32 vCPUs (AMD EPYC).", "r²SCAN single point (124 atoms, 54 k-points, spin-polarised): 9.3 min on 32 vCPUs (AMD EPYC).", "Together these used 9.7 vCPU-hours."]}}